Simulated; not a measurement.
{"formula": "Mg3Al2Si3O12", "space_group": "Ia-3d", "property": "the elastic constants, and the bulk, shear and Young's moduli", "method": {"name": "small strains, starting from the crystal as relaxed in revTPSS", "program": "VASP 6.6.1", "run_in": "revTPSS", "as_run": ["VASP strained the relaxed crystal, in revTPSS."], "in_general": "The cell is strained slightly along each independent direction, its atoms are relaxed, and the elastic constants are read from the stresses, in the ground state's own method and magnetic order. The moduli are Hill's means for a dense polycrystal at 0 K. They say how a perfect crystal gives at first, and nothing of when it yields or breaks. Our DFT code, VASP or ABINIT gives the forces and stresses, and our own scripts fit the constants to them. Outside our DFT code they also relax the atoms, and they correct VASP's stress for its cutoff."}, "notes": ["VASP strained the relaxed crystal, in revTPSS."], "structure": {"cell": {"a": 11.493}, "sites": [["Mg", "24c", 0.125, 0, 0.25], ["Al", "16a", 0, 0, 0], ["Si", "24d", 0.375, 0, 0.25], ["O", "96h", 0.0327, 0.5512, 0.3468]], "relaxed_in": "revTPSS", "starting_structure": "a measured one from the Crystallography Open Database"}, "values": {"bulk_modulus_in_GPa": 167, "shear_modulus_in_GPa": 89, "Young's_modulus_in_GPa": 226}, "notes_on_the_results": {"notes": ["Elastic constants in GPa (atoms relaxed under strains of about 1%): C₁₁ = 286, C₁₂ = 107, C₄₄ = 88.4.", "A polycrystal, by Hill's mean: bulk modulus 167 GPa, shear modulus 88.9 GPa, Young's modulus 226 GPa, Poisson's ratio 0.27."]}, "run_times": {"this_calculation": ["The learned potential PET-OMat, finite-difference Hessian to precondition DFT's relaxation, 3 runs (80 atoms): 11 to 27 s each on 4 vCPUs (AMD EPYC), summing to 64 s.", "VASP, revTPSS relaxation in a fixed cell for the elastic constants, 3 runs (80 atoms, 3×3×3 k-mesh): from 10 min (2 steps) to 44 min (4 steps) on 16 vCPUs (AMD EPYC), summing to 79 min.", "Together these used 21 vCPU-hours."]}}